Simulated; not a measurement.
{"formula": "Sr2SnO4", "space_group": "I4/mmm", "property": "point defect", "of": {"defect": "O vacancy", "site": ["O", "4e", 0, 0, 0.1633]}, "method": {"name": "DD-RSH-CAM supercell at one k-point, with the atoms held where r²SCAN left them after a search in PBEsol, and corrected for its size", "program": "VASP 6.6.1, with our DFT code for the band gap and the permittivities, and pydefect 0.10.1 for the correction", "known_error": "Seven anion vacancies' levels were 0.2 eV from measured ones on average."}, "notes": ["VASP then ran DD-RSH-CAM on three of the defect's structures and on the perfect cell, with the atoms held. Those are the states that were stable in r²SCAN or might become so, and the hybrid hasn't tested any other charge. The valence-band top is the perfect cell's highest level, moved by r²SCAN's step from its k-point to the true top, and the gap of 6.0 eV is DD-RSH-CAM's by our DFT code. These values leave out spin–orbit coupling, which hardly changes the ground state's gap. DD-RSH-CAM's share of exact exchange falls from 100% at short range to 28% at long range, which is the inverse of the crystal's electronic permittivity, and is half way between at 0.3 Å.", "In our tests on nine oxides of Zn, Cd or main-group metals, DD-RSH-CAM's gap was always wider than the measured one, by 0.7 eV on average. So this gap may be too wide, and levels may lie nearer one edge or both than is given.", "The remaining notes are on the crystal's structure and ground state.", "The gap in r²SCAN is typically 20 to 30% too narrow, by our tests."], "caution": "Some of these results are doubtful; see the notes after them.", "values": {"host_band_gap_eV": 6.03, "stable_charges": [2, 0], "further_charges_may_be_stable": true, "transition_levels": [{"charges": "+2/0", "above_valence_band_eV": 3.97, "below_conduction_band_eV": 2.07}]}, "structure": {"cell": {"a": 4.057, "c": 12.622}, "sites": [["Sr", "4e", 0, 0, 0.3537], ["Sn", "2a", 0, 0, 0], ["O", "4c", 0, 0.5, 0], ["O", "4e", 0, 0, 0.1633]], "relaxed_in": "r²SCAN", "starting_structure": "a calculated one from the Materials Project"}, "ground_state": {"method": "r²SCAN", "program": "our DFT code", "energy_above_hull_meV_per_atom": 6, "magnetic_order": "none"}, "notes_on_the_results": {"notes": ["Charges from +2 to 0 were calculated, in a supercell of 63 atoms whose images lie 10.7 Å apart. There, at one mean-value k-point, away from Γ, VASP relaxed eight defect structures with PBEsol, and then, with r²SCAN, the best at each charge that the defect held. A relaxation stops, often at its first step in the second functional, once it is predicted to gain under 4 meV more in the first or 8 meV in the second, and that gain is counted. One that runs out of steps may have up to 50 meV left. The size correction (after Kumagai and Oba) uses a static permittivity of 12 to 28 by axis. Of two sites it is on the one that is lowest at a charge of +2, by 0.56 eV in PBEsol. Its other charges were started only there, and on another site its levels may differ.", "As the Fermi level rises through the gap, the defect's charge goes from +2 to 0. (+2/0) lies 3.97 eV above the valence-band top and 2.07 eV below the conduction-band bottom. It takes more than one electron at once, but there the charge +1 lies 0.00 eV higher, so near that a negative U isn't shown. No negative state was found to be stable in the gap.", "Counting from the valence-band top, the study from r²SCAN's energies, in HSE06's gap of 4.5 eV, has (+2/0) at 2.83 eV. That puts (+2/0) 1.68 eV below HSE06's conduction-band bottom.", "At a charge of +2, its nearest Sn (at first 2.06 Å away) moves by under 0.05 Å on average, and its nearest Sr (at first 2.40 Å away) moves about 0.15 Å outwards. At a charge of 0, its nearest Sn (at first 2.06 Å away) moves about 0.9 Å inwards, and its nearest Sr (at first 2.40 Å away) moves about 0.05 Å outwards.", "No run was made at a negative charge, since the search stops where PBEsol shows no level of the defect's own for more electrons, so such a state isn't ruled out.", "The remaining notes are on the crystal's structure and ground state.", "The crystal lies 6 meV per atom above another structure of this formula, one from the Materials Project in space group P4_2/ncm."]}, "run_times": {"this_property": ["Our DFT code, r²SCAN DFPT permittivity and Born charges with their ground state (7 atoms, 100 k-points, further k-points of its own for the field's response): 9 s on 4 vCPUs (AMD EPYC).", "Our DFT code, RPA@r²SCAN dielectric matrix at one q-point with its ground state (7 atoms, 9 k-points, 932 empty bands, 150 eV screening cutoff): 7 s on 16 vCPUs (AMD EPYC).", "Our DFT code, DD-RSH-CAM single point (7 atoms, 75 k-points): 12 s on 16 vCPUs (AMD EPYC).", "Our DFT code, DD-RSH-CAM's screened stand-in single point with band energies (7 atoms, 75 k-points, bands at 2 k-points): 22 s on 16 vCPUs (AMD EPYC).", "Our DFT code, r²SCAN single point (7 atoms, 100 k-points): 3 s on 4 vCPUs (AMD EPYC).", "Our DFT code, HSE06 single point with band energies (7 atoms, 75 k-points, bands at 2 k-points): 16 s on 16 vCPUs (AMD EPYC).", "Our DFT code, r²SCAN single point with band energies (7 atoms, 243 k-points, bands at 4 k-points): 4 s on 4 vCPUs (AMD EPYC).", "Our DFT code, r²SCAN DFPT Γ-point phonons, permittivity and Born charges with their ground state (7 atoms, 100 k-points, further k-points of its own for the field's response): 16 s on 4 vCPUs (AMD EPYC).", "pydefect, finite-size charge corrections, 9 runs: 2 to 3 s each on 4 vCPUs, summing to 21 s.", "Its runs, timed or not, include those on the perfect crystal, and the semilocal search for the defect's structures."]}}